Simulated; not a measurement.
{"formula": "Cu3(P2O7)2", "space_group": "P-1", "property": "refractive index and optical absorption", "method": {"name": "r²SCAN by independent particles, moved to HSE06's gap, without excitons, local fields, phonons or spin–orbit coupling", "program": "dft", "known_error": "We have no test on magnets, and in our tests on 54 other crystals with direct gaps over 1.2 eV, it missed the refractive index measured below the gap by 3% on average."}, "notes": ["HSE06 can hold up moments and open a false gap in a compound of more than divalent copper that is really a metal.", "The onsets share the error of HSE06's gap. In our tests on nine magnetic oxides of copper, HSE06's gap was always wider than the measured one, by 1.4 eV on average.", "Coordinates of k are in the reciprocal axes of the conventional cell.", "The remaining notes are on the crystal's structure and ground state.", "r²SCAN can choose the wrong magnetic order, or give one to a crystal that really has none."], "caution": "Some of these results are doubtful; see the notes after them.", "values": {"refractive_index_at_long_wavelengths": 2.25, "electronic_permittivity": 5.21, "refractive_index_at_589_nm": 3.19, "refractive_index_at_589_nm_by_polarisation": {"at 46° from b": 2.04, "at 42° from c": 2.87, "at 47° from a": 4.66}, "birefringence_at_long_wavelengths": 0.982, "birefringence_at_589_nm": 2.623, "abbe_number": null, "onset_of_direct_absorption_at_1_per_μm_eV": 1.89, "onset_above_band_gap_eV": 0.12, "onset_of_direct_absorption_at_10_per_μm_eV": 1.97, "direct_absorption_at_589_nm_per_μm": 37, "efficiency_of_an_ideal_solar_cell_0.5_μm_thick_by_direct_absorption_percent": 23.9}, "structure": {"cell": {"a": 4.564, "b": 7.156, "c": 8.121, "alpha": 72.32, "beta": 76.46, "gamma": 76.07}, "sites": [["Cu", "1a", 0, 0, 0], ["Cu", "2i", 0.0241, 0.735, 0.4556], ["P", "2i", 0.3558, 0.3427, 0.7814], ["P", "2i", 0.4059, 0.7686, 0.7029], ["O", "2i", 0.1941, 0.225, 0.9483], ["O", "2i", 0.2193, 0.3899, 0.6138], ["O", "2i", 0.2432, 0.2633, 0.3376], ["O", "2i", 0.2712, 0.8441, 0.5335], ["O", "2i", 0.32, 0.5573, 0.8133], ["O", "2i", 0.2991, 0.7484, 0.2475], ["O", "2i", 0.288, 0.912, 0.8147]], "relaxed_in": "r²SCAN", "starting_structure": "a calculated one from the Alexandria database"}, "ground_state": {"method": "r²SCAN", "program": "dft", "energy_above_hull_meV_per_atom": 53, "magnetic_order": "ferromagnetic", "kind_of_order_is_decided_in_this_method": false}, "notes_on_the_results": {"notes": ["Every transition is moved up by 1.22 eV, which makes the least direct gap 1.84 eV, as in HSE06. The band gap in HSE06 is 1.77 eV, and without phonons nothing is absorbed between the two.", "The transition across r²SCAN's least direct gap, at the zone-boundary point k = (0, 0, 0.5), is forbidden or nearly so: its Kane energy 2|p|²/m is under 0.01 eV. The first transition at that point whose mean Kane energy is 1 eV or more lies 2.59 eV higher.", "The polarisations' onsets lie close together: their spread, from where one reaches 1 per μm to where all do, is 0.06 eV.", "Up to 9 eV, the mean ε₂, smoothed by 0.1 eV, has peaks of 10 at 2.1 eV, 3.9 at 3.1 eV, 2.2 at 4.5 eV and 0.65 at 8.2 eV.", "Light of 589 nm lies above the direct gap, so the index there is the real part of a complex one, which we haven't tested and which can change fast with the wavelength. The mean index doesn't rise from 656 nm to 486, where it is 3.21 and 1.93, so it has no Abbe number.", "The mean indices, the absorption, its onsets and the efficiency are from n and k averaged over the three principal polarisations, whose permittivities are the eigenvalues of the complex tensor. The electronic permittivity is the mean of those eigenvalues in the static limit, and so needn't be the mean index squared. At 589 nm the three polarisations have indices of 2.04, 2.73 and 4.78, and coefficients 4πk/λ of 9.6, 18 and 84 per μm. The principal polarisations aren't all linear here, so their indices differ from those of linear ones, which give the birefringence. Where the polarisations differ much, a real film or powder can be far from their mean, depending on its grains' size and orientation.", "Sunlight (AM1.5G) offers 20.4 mA/cm² above the band gap of 1.77 eV, of which a film 500 nm thick on a mirror, with no reflection at its front, absorbs 17.7 by direct transitions. With only the radiative loss of a perfect absorber with that gap, a film's efficiency would be 23.9%. That is as uncertain as the absorption near the edge.", "The shift exceeds the gap that it corrects, so the strength of the absorption near the edge is uncertain. Where that absorption is strong, the index is uncertain too, even at long wavelengths. In a magnet one shift for all transitions is crude, and those within an ion's own shell, which colour many such crystals, are missing. Local fields, which are strong in a molecule or a molecular ion, would lower the index most along its bonds, and can halve the birefringence.", "The remaining notes are on the crystal's structure and ground state.", "The magnetic order is undecided, since the lowest states are too close to rank with confidence.", "Without a U, the gap in r²SCAN of a compound with moments on an open d shell can be several times too narrow."]}, "run_times": {"this_property": ["HSE06 single point with band energies (21 atoms, 32 k-points, bands at 7 k-points, spin-polarised): 49 s on 16 vCPUs (AMD EPYC).", "r²SCAN single point with independent-particle optics (21 atoms, 512 k-points, 137 bands, k·p interpolation between the k-points, spin-polarised): 3.1 min on 16 vCPUs (AMD EPYC).", "r²SCAN single point with independent-particle optics (21 atoms, 512 k-points, 1 k-point for the optics, 27 empty bands, spin-polarised): 3.7 min on 16 vCPUs (AMD EPYC).", "Together these used 2.0 vCPU-hours."]}}